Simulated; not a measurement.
{"formula": "ScCo2Ga", "space_group": "Fm-3m", "property": "Bader charges", "method": {"name": "r²SCAN, with Bader's analysis of the density", "program": "our DFT code", "known_error": "In our tests on over 100 crystals, our DFT code's and VASP's mean charges of an element differed by 0.01 e in the median, and by about 0.3 e at most, in perchlorates, where our DFT code's match a calculation with all the electrons."}, "notes": ["A Bader charge is not an oxidation state: in a salt it's usually smaller, and in an alloy it also counts how the atoms share the space.", "Our own script averages the atoms' charges, and gives any maximum of the density on a bond between two like atoms of a non-metal or metalloid to those atoms.", "Electrons between the atoms, as in an electride, count as an atom's unless the density has a maximum there.", "The remaining notes are on the crystal's structure and ground state.", "r²SCAN puts the magnetic metals Cr, Fe and Co too low in energy beside many of their compounds, so one that has been made can seem unstable, most of all where that element is among its competing phases.", "r²SCAN can give a metal moments that are too large, or that the real one lacks, and can choose the wrong order."], "caution": "The crystal's structure or ground state is in some doubt; see the notes after the results.", "structure": {"cell": {"a": 5.967}, "sites": [["Sc", "4a", 0, 0, 0], ["Co", "8c", 0.25, 0.25, 0.25], ["Ga", "4b", 0.5, 0.5, 0.5]], "relaxed_in": "r²SCAN", "starting_structure": "a calculated one from the Open Quantum Materials Database"}, "values": {"mean_charges_e": {"Sc": 1.44, "Co": -0.64, "Ga": -0.15}, "mean_basin_volumes_Å3": {"Sc": 9.6, "Co": 14.6, "Ga": 14.4}}, "ground_state": {"method": "r²SCAN", "program": "our DFT code", "energy_above_hull_meV_per_atom": 39, "magnetic_order": "antiferromagnetic"}, "notes_on_the_results": {"notes": ["The remaining notes are on the crystal's structure and ground state.", "In its magnetic order, a distortion strains the crystal by up to 1.5%, which is averaged out in the structure that is given."]}, "run_times": {"this_property": ["Our DFT code, r²SCAN single point with Bader charges (8 atoms, 2,048 k-points, spin-polarised): 70 s on 16 vCPUs (Intel Xeon)."]}}